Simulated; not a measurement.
{"formula": "KCuMnS3", "space_group": "P2_1/m", "property": "band gap", "method": {"name": "HSE06, without phonons or spin–orbit coupling", "program": "dft", "known_error": "In our tests HSE06 left no gap in two magnets that are measured to have one of about 1 eV or more."}, "notes": ["The calculation keeps the crystal's symmetry, so it could miss a gap that needs orbitals or charges to order, or atoms to pair.", "The remaining notes are on the crystal's structure and ground state.", "Without a U, r²SCAN can turn an insulating sulfide or selenide with moments into a metal, as r²SCAN did GaV₄S₈ in our tests, though most such metals had no gap in HSE06 either.", "r²SCAN can give a metal moments that are too large, or that the real one lacks, and can choose the wrong order."], "caution": "The crystal's structure or ground state is in some doubt; see the notes after the results.", "structure": {"cell": {"a": 8.14, "b": 3.617, "c": 8.902, "beta": 111.71}, "sites": [["K", "2e", 0.2264, 0.25, 0.2616], ["Cu", "2e", 0.0779, 0.25, 0.6003], ["Mn", "2e", 0.6762, 0.25, 0.1489], ["S", "2e", 0.1334, 0.25, 0.869], ["S", "2e", 0.5267, 0.25, 0.864], ["S", "2e", 0.7683, 0.25, 0.4364]], "relaxed_in": "r²SCAN", "starting_structure": "a calculated one from the Alexandria database"}, "values": {"band_gap_eV": 0.0}, "ground_state": {"method": "r²SCAN", "program": "dft", "energy_above_hull_meV_per_atom": 15, "band_gap_eV": 0.0, "magnetic_order": "antiferromagnetic", "kind_of_order_is_decided_in_this_method": false}, "notes_on_the_results": {"notes": ["The valence and conduction bands overlap, by at least 0.61 eV.", "The remaining notes are on the crystal's structure and ground state.", "The magnetic order is undecided, since the lowest states are too close to rank with confidence."]}, "run_times": {"this_property": ["HSE06 single point with band energies, 2 runs (24 atoms, 32 k-points, bands at 7 k-points, spin-polarised): 90 s to 1.8 min each on 32 vCPUs (Intel Xeon).", "PBEsol+U single point, 6 runs (24 atoms, 8 k-points, spin-polarised): 9 to 12 s each on 4 vCPUs, summing to 65 s.", "PBEsol+U search for the lowest filling of the orbitals (24 atoms, 8 k-points, spin-polarised, light settings): 13 s on 4 vCPUs (Intel Xeon).", "Together these used 1.8 vCPU-hours."]}}